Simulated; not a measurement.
{"formula": "MnRhCu2", "space_group": "P4/mmm", "property": "Bader charges", "method": {"name": "r²SCAN, with Bader's analysis of the density", "program": "our DFT code", "known_error": "In our tests on over 100 crystals, our DFT code's and VASP's mean charges of an element differed by 0.01 e in the median, and by about 0.3 e at most, in perchlorates, where our DFT code's match a calculation with all the electrons."}, "notes": ["A Bader charge is not an oxidation state: in a salt it's usually smaller, and in an alloy it also counts how the atoms share the space.", "Our own script averages the atoms' charges, and gives any maximum of the density on a bond between two like atoms of a non-metal or metalloid to those atoms.", "Electrons between the atoms, as in an electride, count as an atom's unless the density has a maximum there.", "The remaining notes are on the crystal's structure and ground state.", "r²SCAN can give a metal moments that are too large, or that the real one lacks, and can choose the wrong order."], "structure": {"cell": {"a": 3.647, "c": 3.847}, "sites": [["Mn", "1a", 0, 0, 0], ["Rh", "1c", 0.5, 0.5, 0], ["Cu", "2e", 0, 0.5, 0.5]], "relaxed_in": "r²SCAN", "starting_structure": "a calculated one from the Alexandria database"}, "values": {"mean_charges_e": {"Mn": 0.8, "Rh": -0.67, "Cu": -0.06}, "mean_basin_volumes_Å3": {"Mn": 10.6, "Rh": 16.7, "Cu": 11.9}}, "ground_state": {"method": "r²SCAN", "program": "our DFT code", "energy_above_hull_meV_per_atom": 38, "magnetic_order": "antiferromagnetic"}, "run_times": {"this_property": ["Our DFT code, r²SCAN single point with Bader charges (8 atoms, 1,944 k-points, spin-polarised): 25 s on 16 vCPUs (AMD EPYC)."]}}